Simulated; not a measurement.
{"formula": "Sc8C3O3N", "space_group": "R-3m", "property": "Bader charges", "method": {"name": "r²SCAN, with Bader's analysis of the density", "program": "our DFT code", "known_error": "In our tests on over 100 crystals, our DFT code's and VASP's mean charges of an element differed by 0.01 e in the median, and by about 0.3 e at most, in perchlorates, where our DFT code's match a calculation with all the electrons."}, "notes": ["Sites are numbered by element in the order of the structure's list, and are given only where an element's atoms differ by 0.05 e or more.", "A Bader charge is not an oxidation state: in a salt it's usually smaller, and in an alloy it also counts how the atoms share the space.", "Our own script averages the atoms' charges, and gives any maximum of the density on a bond between two like atoms of a non-metal or metalloid to those atoms.", "Electrons between the atoms, as in an electride, count as an atom's unless the density has a maximum there."], "values": {"mean_charges_e": {"Sc": 1.72, "C": -2.2, "O": -1.52, "N": -1.9}, "charges_of_unlike_sites_e": {"Sc1": 1.79, "Sc2": 1.7}, "mean_basin_volumes_Å3": {"Sc": 10.0, "C": 16.5, "O": 13.6, "N": 14.0}, "electrons_outside_the_atoms_per_formula_unit": 0.71}, "structure": {"cell": {"a": 6.473, "c": 15.752}, "sites": [["Sc", "6c", 0, 0, 0.2467], ["Sc", "18h", 0.1645, 0.8355, 0.579], ["C", "9d", 0.5, 0, 0.5], ["O", "9e", 0.5, 0, 0], ["N", "3b", 0, 0, 0.5]], "relaxed_in": "r²SCAN", "starting_structure": "a calculated one from the Alexandria database"}, "ground_state": {"method": "r²SCAN", "program": "our DFT code", "energy_above_hull_meV_per_atom": 17, "magnetic_order": "none"}, "notes_on_the_results": {"notes": ["The density has maxima away from the nuclei, whose 0.71 electrons per formula unit belong to no atom.", "The basins leave out 3% of the cell, where the density is under 0.001 electrons per bohr³ or belongs to no atom."]}, "run_times": {"this_property": ["Our DFT code, r²SCAN single point with Bader charges (15 atoms, 8×8×8 k-mesh): 11 s on 16 vCPUs (AMD EPYC)."]}}